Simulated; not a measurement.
{"formula": "SnS", "space_group": "P4/m", "property": "spin–orbit splittings at the band edges", "method": {"name": "r²SCAN with spin–orbit coupling", "program": "dft", "known_error": "In our tests on 11 semiconductors with no atom heavier than tellurium, r²SCAN's split-off energies were typically 5% under the measured ones (in Carrier and Wei, arXiv:cond-mat/0403409), while its gaps are usually too narrow, and its spin splittings have had only one test against measurement (Sakano et al., arXiv:1205.3005)."}, "notes": ["The bands, and so the gap, were made self-consistent with spin–orbit coupling, with no atom moved.", "The crystal has an inversion, which with time reversal keeps every level twofold, so no band's spins are split.", "Coordinates of k are in the reciprocal axes of the conventional cell."], "caution": "The crystal's structure or ground state is in some doubt; see the notes after the results.", "structure": {"cell": {"a": 11.169, "c": 3.761}, "sites": [["Sn", "4j", 0.0726, 0.288, 0], ["Sn", "4k", 0.306, 0.59, 0.5], ["S", "4j", 0.176, 0.5045, 0], ["S", "4k", 0.1937, 0.7977, 0.5]], "relaxed_in": "r²SCAN+rVV10", "starting_structure": "a calculated one from the Alexandria database"}, "values": {"r²SCAN_gap_without_the_coupling_eV": 0.87, "r²SCAN_gap_with_the_coupling_eV": 0.87, "valence_top_at": "near k = (0.17, 0, 0)", "conduction_bottom_at": "near k = (0, 0, 0.46)", "valence_spin_splitting_meV": 0, "valence_spin_splitting_coefficient_α_eV_Å": 0, "conduction_spin_splitting_meV": 0, "conduction_spin_splitting_coefficient_α_eV_Å": 0}, "measured": ["Measured on SnS (alpha-SnS, orthorhombic Pnma): band gap 1.05 eV.", "Measured on SnS (orthorhombic, Pnma): band gap 1.1 eV (approximate).", "Measured on SnS (orthorhombic, Pnma): band gap 1.11 eV (single crystal, 77 K, indirect, optical absorption)."], "ground_state": {"method": "r²SCAN+rVV10", "program": "dft", "energy_above_hull_meV_per_atom": 124, "magnetic_order": "none"}, "notes_on_the_results": {"notes": ["Without the coupling, neither edge is a threefold level that lies clear of the other bands, so no split-off energy is given.", "The remaining notes are on the crystal's structure and ground state.", "The crystal lies 124 meV per atom above another structure of this formula, a measured one (COD 8104281) in space group Pnma.", "At its size, the gap in r²SCAN+rVV10 is typically 20 to 40% too narrow, by our tests, and can be under half the real one."]}, "run_times": {"this_property": ["r²SCAN single point, 2 runs (16 atoms): 13 s (24 k-points) and 21 s (80 k-points) on 4 vCPUs (Intel Xeon).", "r²SCAN single point with band energies (16 atoms, 72 k-points, bands at 60 k-points): 17 s on 16 vCPUs (Intel Xeon).", "r²SCAN single point with band energies (16 atoms, 72 k-points, bands at 13 k-points): 27 s on 4 vCPUs (Intel Xeon).", "r²SCAN+SOC single point with band energies (16 atoms, 32 k-points, with a search for the band edges over many further k-points): 23 s on 16 vCPUs (Intel Xeon).", "Together these used 15 vCPU-minutes."]}}